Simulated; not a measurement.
{"material": "amorphous Sb₂₂Ge₈S₇₀", "nominal_atomic_percent": {"Ge": 8.0, "S": 70.0, "Sb": 22.0}, "how_its_cells_were_made": "A learned potential (a NEP) cooled 6 melts of about 100 atoms (starting temperature 1200 K) at 0.7 K/ps, under 0.3 GPa, and another, PET-MAD, annealed them. VASP, in r²SCAN+rVV10 without spin, then relaxed each glass's atoms and volume at 0 K. The melts were cooled under a load, which was chosen to bring six trial glasses near their measured densities. So fast a quench leaves more disorder than a real glass has, and the composition may really crystallise or unmix.", "cell": "Number 6 of 6. One cell's values scatter about the glass's.", "atoms_in_the_cell": {"Ge": 8, "S": 70, "Sb": 22}, "structure": {"method": "A learned potential's quench, last relaxed in r²SCAN+rVV10 by our DFT code.", "cubic_cell_side_angstrom": 13.951, "positions_angstrom": {"Ge": [[10.0, 4.72, 5.89], [1.43, 9.07, 13.66], [7.61, 2.91, 4.11], [1.37, 1.9, 10.6], [4.41, 4.62, 7.96], [6.29, 2.68, 9.11], [11.9, 6.8, 7.8], [6.78, 4.95, 2.07]], "S": [[6.27, 0.72, 10.11], [13.87, 4.05, 12.43], [5.05, 11.42, 10.94], [4.28, 6.74, 5.54], [10.45, 5.68, 3.93], [9.23, 10.92, 7.9], [0.61, 6.06, 4.71], [1.52, 0.76, 12.56], [2.33, 7.53, 12.38], [9.29, 2.63, 5.56], [1.62, 4.03, 11.28], [0.13, 0.95, 3.6], [5.19, 6.63, 7.4], [5.78, 1.18, 0.82], [12.89, 0.42, 5.18], [10.17, 7.44, 12.98], [8.61, 6.19, 6.78], [7.5, 11.48, 8.79], [13.52, 12.52, 5.86], [5.69, 10.05, 6.38], [5.46, 2.85, 7.06], [2.24, 4.55, 7.6], [13.33, 1.54, 9.75], [10.75, 4.5, 11.09], [4.34, 0.15, 13.85], [13.9, 6.95, 8.68], [6.37, 9.15, 2.71], [7.6, 12.57, 2.06], [10.22, 0.36, 10.36], [2.29, 8.82, 1.81], [4.97, 1.66, 2.75], [13.36, 9.76, 10.8], [6.88, 8.48, 10.32], [6.28, 1.07, 4.18], [8.08, 3.08, 1.9], [13.18, 9.0, 13.84], [2.92, 1.33, 9.16], [4.83, 4.84, 0.98], [8.24, 13.26, 5.8], [7.43, 4.78, 12.41], [11.72, 10.59, 3.88], [3.23, 1.81, 13.09], [2.78, 9.03, 8.99], [5.55, 7.87, 11.68], [10.1, 0.73, 0.1], [11.76, 4.61, 7.25], [7.64, 9.93, 13.6], [8.48, 3.09, 9.2], [12.79, 12.82, 12.42], [10.67, 12.23, 3.27], [6.46, 4.8, 4.29], [0.67, 9.24, 3.03], [3.17, 13.66, 6.14], [2.15, 10.33, 5.99], [11.7, 8.3, 6.17], [0.68, 4.04, 4.52], [2.59, 3.49, 3.8], [10.08, 10.56, 11.59], [4.47, 11.92, 3.55], [10.96, 9.06, 2.66], [1.36, 5.65, 1.07], [9.87, 12.65, 6.87], [12.2, 3.71, 1.29], [1.42, 12.16, 9.22], [5.09, 4.32, 10.07], [2.33, 10.91, 12.79], [13.3, 0.15, 1.85], [10.57, 7.61, 9.42], [8.01, 6.64, 1.38], [7.61, 13.01, 12.6]], "Sb": [[11.89, 6.72, 11.34], [4.45, 9.52, 4.34], [0.63, 3.31, 0.76], [8.26, 1.36, 11.48], [1.93, 12.33, 4.48], [9.42, 5.24, 13.82], [9.4, 11.83, 13.9], [11.95, 1.16, 11.96], [5.72, 11.05, 1.34], [11.92, 11.77, 10.41], [9.57, 7.71, 5.0], [1.92, 6.82, 6.74], [8.45, 11.44, 4.08], [0.36, 9.89, 8.57], [3.61, 9.42, 11.33], [7.45, 10.79, 11.22], [8.55, 5.35, 10.29], [1.18, 0.17, 7.73], [3.22, 5.64, 2.68], [11.23, 1.56, 2.05], [3.85, 11.25, 7.61], [12.96, 7.68, 1.97]]}}, "density": {"method": "The volume that VASP's r²SCAN+rVV10 gave after the learned potential's quench.", "known_error": "It was about 4% under the measured density in 32 chalcogenide glasses and films.", "g_per_cm3": 3.37}, "thermal_conductivity": {"method": "Calculated by the harmonic theory of Allen and Feldman, in r²SCAN+rVV10 without spin, by our plane-wave PAW DFT code. That relaxed the cell's atoms again at its volume, to 0.003 eV/Å, and found its force constants by perturbation theory, at 300 eV and Γ. They were interpolated to 4×4×4 wavevectors, with the long-ranged forces of the Born charges. A mode's diffusivity sums its couplings to the others by the heat flux, and we gave that sum's delta function a Gaussian's standard deviation of 0.55 meV, which is four spacings of the lower half of the modes. The modes have Bose–Einstein statistics, and the structure is frozen at every temperature. Anharmonicity, the long free paths of sound waves, any electrons' heat and a film's interfaces are left out.", "known_error": "It usually reads low, and it failed its check on changes. For about 35 chalcogenide glasses and films at room temperature, it gave a median of about 0.75 of the measured value, and 0.6 to 1.15 for eight in ten. Most bulk selenides read about 0.7, as did Ge₂Sb₂Te₅, the best-measured film, while one laboratory's films and two Te-rich glasses mostly read high. It followed the changes among bulk Ge–Ga–Se glasses, but among like tellurides it did worse than assuming none. Other temperatures are unchecked, and many such glasses soften or crystallise below 600 K.", "cautions": ["Some of these results are doubtful; see the notes after them."], "at_300_k_w_per_m_k": 0.201, "along_x_y_and_z_at_300_k_w_per_m_k": [0.219, 0.142, 0.241], "by_temperature_w_per_m_k": {"100 K": 0.166, "150 K": 0.184, "200 K": 0.193, "250 K": 0.198, "300 K": 0.201, "400 K": 0.204, "500 K": 0.205, "600 K": 0.206}, "notes_on_the_results": {"cautions": ["In this cell, some interpolated modes away from Γ are imaginary, and are left out."]}}, "dielectric_response": {"method": "Perturbation theory in r²SCAN+rVV10 by our DFT code, on one shifted k-point, with the ions' part from the harmonic modes at Γ. One soft mode can dominate that part in a cell.", "known_error": "These weren't checked against measurements, and defect levels in a quenched cell's gap can inflate them. In 99 chalcogenide cells the electronic constant was a median 6% above that of a method in VASP, and the static one 9%.", "electronic_dielectric_constant": 7.01, "static_dielectric_constant": 50.2, "mean_born_charges_e": {"Ge": 2.67, "S": -1.31, "Sb": 3.21}}, "run_times": ["r²SCAN+rVV10 relaxation, perturbation theory with a field and Allen–Feldman sums in our DFT code (100 atoms): 548 s on 16 vCPUs (AMD EPYC)."]}